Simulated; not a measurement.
{"material": "amorphous Sc₀.₉Al₀.₁O₁.₅ on GaN", "family": "amorphous insulators on GaN and silicon carbide", "design": {"channel": "GaN", "host": "Sc", "guest": "Al", "share": 0.1, "nitrogen": 0}, "what": "one cell of amorphous Sc₀.₉Al₀.₁O₁.₅", "formula": "Al4Sc38O63", "method": "Quenched from the melt with the learned potential PET-MAD, which also gave the vibrations, and relaxed with its cell in r²SCAN (our DFT code). The gap with vibrations is from one snapshot, so its difference from the gap at rest is noisy. A gap is at Γ. It passes over one filled level for every 20 anions, and up to as many empty ones that are spread over fewer than ten atoms. Our DFT code is version 0.2.0, and VASP is version 6.6.1, in our patched build r10. PET-MAD gives forces in two ways, as the gradient of its energy and by a quicker direct prediction, which needn't agree with it. This cell was quenched with the gradient, and the glasses in the method's own check against measurements with the direct forces. The optical permittivity is from r²SCAN in VASP.", "check_against_measurements": {"summary": "Barriers for holes were compared with 18 photoemission values from three groups, mostly of simple oxides on GaN. A change of insulator within one group's values was 0.63 eV off, against 1.03 eV for predicting no change, but among the metal oxides alone it was hardly better than predicting no change. Barriers for electrons failed the same check (1.6 eV off, no better than no change), and oxynitrides, the interface's own dipole and the other properties are unchecked.", "properties": {"barrier for holes": {"bar": "missed, with an error in a change of 0.63 eV, where 0.5 was allowed and predicting no change gives 1.03", "least_change_taken_as_resolved": "0.65 eV"}}, "failed": {"barrier for electrons": "an error in a change of 1.63 eV, against a bar of 0.50 and 1.60 for predicting no change"}}, "known_limit": "Against 12 measured cases on GaN and SiC, ten of this method's conduction edges were within about 0.8 eV, as often high as low. MgO's was about 3 eV too low, and that of an oxide of Al and Ti 1.5 eV too high. So a change in the barrier for electrons between insulators was no better than predicting none.", "caveats": ["By our own rule, a cell is partly crystallised if its cations' strongest Bragg peak is over half a perfect crystal's. Glassy ones have 0.15 to 0.4 of it, and some lie between.", "The hybrid's gaps of these glasses can miss those of real films by about 2 eV either way. Silica's is 9.9 eV against a measured 8.9 (Afanas'ev and Stesmans, 2000), and MgO's barriers on GaN are 2.3 eV for holes and 0.1 for electrons, against a measured 1.2 and 2.8 (Supardan and colleagues, 2019)."], "quench_ps": 14.4, "partly_crystallised": false, "density_g_cm3": 3.619, "optical_permittivity_zz": 4.031, "gap_ev": {"r2scan": 4.31, "hse06": 5.533, "dielectric_dependent_pbe0": 6.282, "dielectric_dependent_pbe0_with_vibrations": 5.986}, "cations": {"Al": {"anions_around": 4.75, "median_bond_angstrom": 1.832}, "Sc": {"anions_around": 5.921, "median_bond_angstrom": 2.115}}, "largest_force_left_ev_angstrom": 0.02, "structure_from_learned_potential": {"lattice_angstrom": [[10.917, 0.0, 0.0], [0.0, 10.917, 0.0], [0.0, 0.0, 10.917]], "sites_fractional": [["O", 0.1356, 0.6641, 0.6714], ["Sc", 0.6297, 0.3448, 0.6218], ["Sc", 0.8876, 0.823, 0.4828], ["Sc", 0.1672, 0.5428, 0.8205], ["Sc", 0.0779, 0.7926, 0.2668], ["O", 0.4004, 0.8179, 0.8029], ["O", 0.9642, 0.4581, 0.4233], ["Sc", 0.8679, 0.3031, 0.4592], ["O", 0.1061, 0.9226, 0.8761], ["O", 0.0466, 0.704, 0.448], ["Sc", 0.4332, 0.4643, 0.1876], ["O", 0.5111, 0.6077, 0.2995], ["O", 0.627, 0.7365, 0.7352], ["Sc", 0.9504, 0.586, 0.015], ["O", 0.6074, 0.7939, 0.9671], ["O", 0.4894, 0.863, 0.2599], ["O", 0.2576, 0.3116, 0.8218], ["O", 0.3375, 0.037, 0.8709], ["O", 0.2225, 0.3058, 0.5006], ["Sc", 0.1074, 0.2656, 0.9516], ["O", 0.8353, 0.5099, 0.8705], ["O", 0.3447, 0.5604, 0.8439], ["Sc", 0.2491, 0.9477, 0.7337], ["O", 0.7479, 0.8541, 0.1835], ["O", 0.8796, 0.9932, 0.8418], ["O", 0.3149, 0.3663, 0.0711], ["O", 0.9782, 0.9181, 0.3501], ["Sc", 0.3974, 0.9507, 0.3893], ["O", 0.2774, 0.106, 0.3546], ["O", 0.7102, 0.2114, 0.5134], ["O", 0.6955, 0.138, 0.2215], ["Sc", 0.3041, 0.2001, 0.1754], ["Sc", 0.5681, 0.1683, 0.086], ["Sc", 0.648, 0.7959, 0.3319], ["O", 0.5945, 0.4977, 0.8246], ["O", 0.8142, 0.4165, 0.6295], ["O", 0.8153, 0.9409, 0.6264], ["O", 0.4936, 0.3509, 0.4704], ["Sc", 0.2091, 0.7565, 0.5214], ["O", 0.637, 0.0526, 0.9393], ["Sc", 0.4072, 0.4067, 0.9178], ["Sc", 0.9957, 0.5633, 0.5697], ["O", 0.0185, 0.636, 0.1891], ["O", 0.2674, 0.1272, 0.6652], ["O", 0.5942, 0.0032, 0.7162], ["O", 0.5084, 0.5283, 0.0359], ["Sc", 0.2179, 0.9595, 0.0251], ["Al", 0.5919, 0.1481, 0.8017], ["O", 0.3241, 0.8986, 0.569], ["Sc", 0.8135, 0.1386, 0.938], ["Sc", 0.1393, 0.2754, 0.6583], ["Sc", 0.8932, 0.3536, 0.787], ["O", 0.4814, 0.2821, 0.2181], ["O", 0.7928, 0.6886, 0.3915], ["Sc", 0.1148, 0.1973, 0.3832], ["Sc", 0.611, 0.2448, 0.35], ["O", 0.9231, 0.2773, 0.9752], ["Sc", 0.8462, 0.2803, 0.1699], ["O", 0.1627, 0.3057, 0.2486], ["O", 0.8905, 0.0443, 0.0737], ["Sc", 0.3754, 0.2062, 0.5149], ["Sc", 0.6876, 0.4724, 0.9859], ["O", 0.2831, 0.5666, 0.2179], ["O", 0.8839, 0.6891, 0.6563], ["O", 0.0725, 0.8855, 0.1066], ["Sc", 0.016, 0.7754, 0.7669], ["Sc", 0.7204, 0.8932, 0.7939], ["O", 0.0768, 0.9084, 0.637], ["O", 0.4163, 0.0608, 0.0993], ["Al", 0.3578, 0.1829, 0.7961], ["O", 0.0524, 0.4355, 0.7066], ["O", 0.7659, 0.6079, 0.0941], ["Sc", 0.4701, 0.9286, 0.9672], ["Sc", 0.4708, 0.7913, 0.6318], ["Sc", 0.7306, 0.5838, 0.7091], ["Al", 0.9652, 0.9251, 0.9848], ["Sc", 0.494, 0.6641, 0.876], ["Sc", 0.8422, 0.0073, 0.2535], ["O", 0.8663, 0.792, 0.9519], ["O", 0.5085, 0.0979, 0.4355], ["O", 0.0682, 0.6689, 0.9003], ["Sc", 0.9624, 0.0491, 0.677], ["Sc", 0.8656, 0.546, 0.2897], ["O", 0.4835, 0.2316, 0.9051], ["O", 0.7528, 0.3748, 0.3173], ["Sc", 0.4783, 0.5389, 0.4664], ["O", 0.6979, 0.3, 0.0417], ["O", 0.751, 0.94, 0.401], ["O", 0.5536, 0.8607, 0.4894], ["O", 0.2552, 0.8136, 0.3348], ["Al", 0.7412, 0.7646, 0.0549], ["O", 0.0239, 0.1974, 0.7875], ["O", 0.1003, 0.4542, 0.9809], ["O", 0.9362, 0.4341, 0.1562], ["O", 0.3451, 0.8192, 0.05], ["Sc", 0.137, 0.4657, 0.1679], ["O", 0.4869, 0.2226, 0.6845], ["O", 0.3688, 0.6581, 0.5468], ["Sc", 0.6553, 0.0185, 0.5338], ["Sc", 0.3731, 0.7335, 0.2126], ["O", 0.7314, 0.2331, 0.7805], ["O", 0.6127, 0.5296, 0.5788], ["O", 0.1743, 0.1358, 0.057], ["O", 0.0022, 0.1911, 0.5492], ["O", 0.9302, 0.1887, 0.3127]]}, "structure_after_r2scan": {"lattice_angstrom": [[10.855, -0.137, -0.046], [-0.137, 10.855, 0.173], [-0.046, 0.173, 11.002]], "sites_fractional": [["O", 0.1305, 0.6672, 0.6718], ["Sc", 0.6319, 0.3421, 0.6152], ["Sc", 0.8882, 0.8254, 0.484], ["Sc", 0.167, 0.5467, 0.8193], ["Sc", 0.0759, 0.7956, 0.2679], ["O", 0.4018, 0.8196, 0.802], ["O", 0.9649, 0.4592, 0.4238], ["Sc", 0.8717, 0.2992, 0.4534], ["O", 0.1057, 0.9286, 0.8734], ["O", 0.0409, 0.7066, 0.4485], ["Sc", 0.4364, 0.464, 0.188], ["O", 0.5144, 0.6104, 0.3029], ["O", 0.6233, 0.7355, 0.7358], ["Sc", 0.9534, 0.5905, 0.0156], ["O", 0.6148, 0.7982, 0.9645], ["O", 0.4899, 0.8639, 0.2631], ["O", 0.2584, 0.3136, 0.8188], ["O", 0.3428, 0.0363, 0.868], ["O", 0.2242, 0.3035, 0.4959], ["Sc", 0.1088, 0.2684, 0.949], ["O", 0.8355, 0.5129, 0.8717], ["O", 0.3461, 0.5627, 0.842], ["Sc", 0.2521, 0.9457, 0.7332], ["O", 0.7472, 0.8481, 0.1872], ["O", 0.8767, 0.9933, 0.8441], ["O", 0.3147, 0.3678, 0.0717], ["O", 0.98, 0.9235, 0.3479], ["Sc", 0.3982, 0.9476, 0.3899], ["O", 0.2782, 0.1037, 0.3566], ["O", 0.7125, 0.2107, 0.5123], ["O", 0.6944, 0.1364, 0.2208], ["Sc", 0.3021, 0.1989, 0.175], ["Sc", 0.5659, 0.1688, 0.0858], ["Sc", 0.6454, 0.7891, 0.3359], ["O", 0.5907, 0.5007, 0.8312], ["O", 0.8136, 0.4261, 0.6294], ["O", 0.8168, 0.9415, 0.6273], ["O", 0.4958, 0.3472, 0.4634], ["Sc", 0.2052, 0.7552, 0.5207], ["O", 0.6331, 0.0574, 0.9428], ["Sc", 0.4094, 0.4086, 0.9174], ["Sc", 0.9832, 0.563, 0.5709], ["O", 0.0206, 0.6382, 0.1899], ["O", 0.2633, 0.1288, 0.6668], ["O", 0.5996, 0.0079, 0.7185], ["O", 0.5096, 0.5327, 0.0377], ["Sc", 0.225, 0.9625, 0.0228], ["Al", 0.5911, 0.1507, 0.8026], ["O", 0.3235, 0.8969, 0.5692], ["Sc", 0.8137, 0.1359, 0.9394], ["Sc", 0.1391, 0.2802, 0.655], ["Sc", 0.8924, 0.3576, 0.7886], ["O", 0.4824, 0.2796, 0.2152], ["O", 0.794, 0.6845, 0.3951], ["Sc", 0.1145, 0.1892, 0.3839], ["Sc", 0.6115, 0.2423, 0.3477], ["O", 0.924, 0.2771, 0.9768], ["Sc", 0.8474, 0.2814, 0.1672], ["O", 0.1595, 0.298, 0.2449], ["O", 0.892, 0.0388, 0.0733], ["Sc", 0.3744, 0.2013, 0.5136], ["Sc", 0.6887, 0.4747, 0.9876], ["O", 0.287, 0.5602, 0.2245], ["O", 0.8789, 0.6924, 0.6576], ["O", 0.079, 0.8863, 0.1051], ["Sc", 0.0134, 0.7754, 0.766], ["Sc", 0.7194, 0.8917, 0.792], ["O", 0.0757, 0.9102, 0.6375], ["O", 0.4101, 0.0587, 0.0975], ["Al", 0.3569, 0.186, 0.7945], ["O", 0.0521, 0.4377, 0.7044], ["O", 0.7678, 0.6061, 0.0978], ["Sc", 0.4736, 0.9288, 0.9652], ["Sc", 0.465, 0.7817, 0.6317], ["Sc", 0.724, 0.5837, 0.7107], ["Al", 0.9698, 0.9255, 0.9846], ["Sc", 0.4953, 0.6672, 0.8803], ["Sc", 0.8394, 0.0061, 0.2527], ["O", 0.8731, 0.788, 0.9587], ["O", 0.5095, 0.0954, 0.4377], ["O", 0.0736, 0.6728, 0.9001], ["Sc", 0.9654, 0.0498, 0.6817], ["Sc", 0.8653, 0.5472, 0.2879], ["O", 0.4834, 0.2355, 0.9024], ["O", 0.7546, 0.3739, 0.3128], ["Sc", 0.4692, 0.534, 0.4657], ["O", 0.6986, 0.3012, 0.0415], ["O", 0.7504, 0.9367, 0.4025], ["O", 0.5524, 0.8558, 0.4931], ["O", 0.2542, 0.8122, 0.3339], ["Al", 0.7444, 0.7639, 0.0585], ["O", 0.0203, 0.2025, 0.7866], ["O", 0.1016, 0.4561, 0.9801], ["O", 0.9395, 0.4362, 0.1558], ["O", 0.35, 0.816, 0.0494], ["Sc", 0.1386, 0.4627, 0.1672], ["O", 0.4867, 0.2221, 0.683], ["O", 0.3607, 0.6526, 0.5435], ["Sc", 0.6574, 0.0156, 0.5342], ["Sc", 0.3721, 0.7332, 0.2153], ["O", 0.7314, 0.2379, 0.7806], ["O", 0.601, 0.5277, 0.5835], ["O", 0.176, 0.1361, 0.0515], ["O", 0.0036, 0.1899, 0.5485], ["O", 0.9288, 0.1879, 0.3131]]}, "run_times": ["r²SCAN and HSE06 on the channel's crystal in our DFT code (4 atoms): 11 s on 16 vCPUs (Intel Xeon).", "melt and quench of the insulator on the channel with PET-MAD, 10 runs (292 atoms): 810 to 1,954 s each on 16 vCPUs (AMD EPYC, Intel Xeon).", "r²SCAN relaxation of the stack in our DFT code, 10 runs (382 atoms): 311 to 629 s each on 16 vCPUs (AMD EPYC, Intel Xeon).", "melt, quench and vibrations of the glass with PET-MAD, on its energy's gradient, 6 runs (105 atoms): 2,249 to 2,988 s each on 4 vCPUs (Intel Xeon).", "r²SCAN relaxation of the glass in our DFT code, 6 runs (105 atoms): 82 to 464 s each on 16 vCPUs (AMD EPYC, Intel Xeon).", "levels of the glass in our DFT code, once with HSE06 and twice with dielectric-dependent PBE0, 6 runs (105 atoms): 220 to 344 s each on 16 vCPUs (AMD EPYC)."]}